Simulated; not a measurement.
{"formula": "Rb4NiAs2", "space_group": "R-3m", "property": "relaxed structure and formation energy", "method": {"name": "r²SCAN+rVV10", "program": "dft"}, "notes": ["A learned potential took the relaxation's first steps, and DFT finished it. No distortion of lower symmetry was looked for, except any that an order of spins or orbitals brings, so the crystal may be unstable against one.", "The hull is built from a list of measured and predicted phases of these elements, in the same method. Most of those were relaxed by a learned potential and then loosely by DFT, which in a few left the potential's cell as it was.", "In our tests the cohesive energies of 22 transition metals missed by 0.4 eV per atom on average, and a compound carries its elements' errors in proportion.", "A label such as Rb1 counts that element's sites, in the structure's order.", "The formation energy is relative to bcc Rb, ferromagnetic fcc Ni and grey As.", "Our list of phases has no other structure of this formula, so none was compared.", "Its gap is called direct or indirect in the zone of the magnetic cell, which is twice as large as the crystal's primitive cell and folds its bands.", "Without a U, the gap in r²SCAN+rVV10 of a compound with moments on an open d shell can be several times too narrow.", "r²SCAN+rVV10 can choose the wrong magnetic order, or give one to a crystal that really has none."], "caution": "Some of these results are doubtful; see the notes after them.", "structure": {"cell": {"a": 5.832, "c": 27.352}, "sites": [["Rb", "6c", 0, 0, 0.2094], ["Rb", "6c", 0, 0, 0.3699], ["Ni", "3a", 0, 0, 0], ["As", "6c", 0, 0, 0.0809]], "relaxed_in": "r²SCAN+rVV10", "before_relaxation": {"source": "a calculated one from the Alexandria database", "space_group": "R-3m", "cell": {"a": 5.95, "c": 27.737}, "sites": [["Rb", "6c", 0, 0, 0.2097], ["Rb", "6c", 0, 0, 0.3712], ["Ni", "3a", 0, 0, 0], ["As", "6c", 0, 0, 0.0807]]}}, "values": {"formation_energy_eV_per_atom": -0.403, "energy_above_hull_meV_per_atom": 21, "cohesive_energy_eV_per_atom": 2.45, "band_gap_eV": 0.86, "gap_is_direct": false, "least_direct_gap_eV": 0.96, "density_g_per_cm3": 3.4, "volume_Å3_per_atom": 38.36, "magnetic_order": "antiferromagnetic", "kind_of_order_is_decided_in_this_method": true, "net_moment_μB_per_formula_unit": 0.0, "dimensions_of_bonding": 3, "is_polar": false, "nearest_neighbours_Å": {"Ni–As": 2.21, "Rb–Ni": 3.51, "Rb–As": 3.52}, "neighbours": {"Rb1": "4 As (1 at 3.52 and 3 at 3.57 Å) and 7 Rb (3 at 4.10, 3 at 4.13 and 1 at 4.39 Å) [RbAs₄ tetrahedron]", "Rb2": "3 Ni at 3.51 Å, 3 As at 3.58 Å and 7 Rb (3 at 3.92, 3 at 4.13 and 1 at 4.39 Å)", "Ni": "2 As at 2.21 Å (180° apart) and 6 Rb at 3.51 Å", "As": "1 Ni at 2.21 Å and 7 Rb (1 at 3.52, 3 at 3.57 and 3 at 3.58 Å) [AsNiRb₇ cube]"}, "lowest_mixture_of_other_formulas": [{"formula": "Rb3As", "space_group": "P6_3cm", "share_of_atoms": 0.571, "formation_energy_eV_per_atom": -0.42, "structure_is_by_analogy": true}, {"formula": "Rb2NiAs2", "space_group": "Cmcm", "share_of_atoms": 0.357, "formation_energy_eV_per_atom": -0.517, "structure_is_from": "the Materials Project"}, {"formula": "Ni", "share_of_atoms": 0.071}], "energy_above_that_mixture_meV_per_atom": 21}, "notes_on_the_results": {"notes": ["A non-collinear magnetic order, of which none was calculated, is likely to be lower."], "on_the_method": {"known_error": "On compounds with a large volume per atom in our tests, it missed measured formation enthalpies by 0.06 eV per atom and volumes by 1.7% on average. Its competing phases and elements may have used any of our builds. Put on one zero, their energies agreed within 0.13 meV per atom in nine of ten, but about one magnetic run in fifty ended in another state."}}, "run_times": {"relaxation_and_ground_state": ["The learned potential PET-OMat, first guess at the structure, which DFT may not use (7 atoms): 10 s on 4 vCPUs (AMD EPYC).", "r²SCAN+rVV10 single point, 6 runs (7 atoms): from 13 s (32 k-points, spin-polarised) to 60 s (200 k-points, spin-polarised) on 4 vCPUs (Intel Xeon), summing to 2.2 min.", "r²SCAN+rVV10 single point, 3 runs (14 atoms, spin-polarised, light settings): from 8 s (49 k-points) to 13 s (64 k-points) on 16 vCPUs (Intel Xeon), summing to 33 s.", "r²SCAN+rVV10 relaxation, 4 runs (spin-polarised): from 10 s (7 atoms, 108 k-points, 6 steps) to 21 s (14 atoms, 100 k-points, 4 steps) on 16 vCPUs, summing to 61 s.", "r²SCAN+rVV10 single point with band energies, 3 runs (14 atoms, 100 k-points, spin-polarised): from 31 s (bands at 45 k-points) to 50 s (bands at 96 k-points) on 16 vCPUs (Intel Xeon), summing to 1.9 min.", "Together these used 65 vCPU-minutes."]}}